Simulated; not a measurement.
{"formula": "Ag2Zn5Ga", "space_group": "I4mm", "property": "optical response and colour of a metal", "method": {"name": "r²SCAN", "program": "dft", "known_error": "In our tests on 21 metals, its reflectance near 633 nm missed the measured one by 4 percentage points in the median, but by 19 to 28 in copper, TiN and AuAl₂, and in an earlier test by 38 in VN."}, "notes": ["The spectrum is that of independent particles, without local fields or spin–orbit coupling. The free electrons' damping isn't calculated, but taken as 0.1 eV. The transitions between bands are smeared by 0.1 eV, and their lifetimes, which would smooth peaks and dips, are left out.", "A reflectance is a flat surface's at normal incidence, and the colour is that of its mirror reflection in daylight. They and ε are means over polarisations. The film is free-standing and has that mean ε, and the sunlight is AM1.5G. The sphere is far smaller than the wavelength, and a value for a range is a mean over photon energy.", "r²SCAN puts the filled d bands of Ag too high, so any transitions from them begin too low, in a true metal by some tenths of an eV.", "The lowest plasmon is taken as the first energy at which ε₁ rises through zero with an ε₂ under 2, or under 5 if that zero is sharp. The strongest peak of energy loss can lie far higher. Over 8 eV ε₁ often grazes zero, so the plasmon can be many eV wide, and another zero could have counted. Its energy hasn't been tested against measurement."], "values": {"unscreened_plasma_energy_of_free_electrons_eV": 7.47, "least_unscreened_plasma_energy_over_polarisations_eV": 6.17, "polarisation_of_plasmon_and_onset": "across c", "lowest_plasmon_eV": 12.26, "interband_onset_eV": null, "reflectance_percent": {"450 nm": 80, "550 nm": 79, "633 nm": 82, "650 nm": 82}, "permittivity_at_633_nm": {"ε1": -31, "ε2": 24}, "interband_ε2": {"0.5 eV": 76, "0.75 eV": 88, "1 eV": 83, "1.25 eV": 59, "1.5 eV": 49, "2 eV": 22, "3 eV": 9.6, "5 eV": 2.0}, "plasmonic_quality_−ε1/ε2_at_633_nm": 1.3, "colour_CIELAB": {"L*": 91, "a*": 2, "b*": 0, "C*": 2}, "sunlight_absorbed_by_an_opaque_piece_percent": 18, "daylight_through_a_10_nm_film_percent": 14, "width_of_hyperbolic_range_eV": 0.0, "absorption_of_a_small_sphere_in_water_um2_per_um3": {"400 to 700 nm": 7.2, "700 to 1350 nm": 1.7}, "mean_interband_ε2_from_800_to_2500_nm": 71}, "structure": {"cell": {"a": 6.176, "c": 6.418}, "sites": [["Ag", "4b", 0, 0.5, 0], ["Zn", "2a", 0, 0, 0.0473], ["Zn", "8c", 0.2197, 0.2197, 0.7507], ["Ga", "2a", 0, 0, 0.451]], "relaxed_in": "r²SCAN", "starting_structure": "a calculated one from the Alexandria database"}, "ground_state": {"method": "r²SCAN", "program": "dft", "energy_above_hull_meV_per_atom": 86, "magnetic_order": "none"}, "notes_on_the_results": {"notes": ["The free electrons' plasma energy is 7.47 eV (8.0 across c and 6.2 along c). The plasmon is given for light polarised across c, where the crystal conducts best. With the transitions between bands, the lowest plasmon lies at 12.26 eV, where that polarisation's ε₁ rises through zero and ε₂, with the free electrons' part, is 1.1.", "Up to 8 eV, the mean ε₂ of the transitions between bands has a local peak of 96 at 0.8 eV. For light polarised across c, the ε₂ of the transitions between bands is already over 1 at 0.3 eV, the lowest energy that is looked at, so no onset is given. A clear window, in which it stays under 1 just above the plasmon, is looked for only where the plasmon lies under 5 eV.", "At 633 nm, depending on the polarisation, it reflects 80% across c and 85% along c, a contrast of 5 points.", "The absorption of a small sphere of it in water has no strong, clear peak between 0.5 and 5 eV, but rises to 185 μm² per μm³ by 5 eV. The sphere's plasmon needs ε₁ near −3.5 and a small ε₂.", "From 0.58 eV to 0.83 eV, ε₁ is negative for one polarisation and positive for another. But to count as hyperbolic it has to be larger in size than ε₂ in both, and no such range is 0.05 eV wide. Within that stretch it comes nearest at 0.68 eV, where ε is −106 + 78i across c and 34 + 126i along c."]}, "run_times": {"this_property": ["r²SCAN single point with independent-particle optics (8 atoms, 8×8×8 k-mesh, 97 bands, k·p interpolation between the k-points): 1.7 min on 4 vCPUs (Intel Xeon)."]}}